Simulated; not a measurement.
{"formula": "Ga3AlO6", "space_group": "P-1", "property": "core-level shift in X-ray photoemission", "of": {"line": "Al 2p", "reference": "aluminium, in space group 225"}, "method": {"name": "r²SCAN without spin–orbit coupling, with a core electron taken out of one atom in a supercell of 80 atoms, and the valence electrons relaxed (ΔSCF). Our own script subtracts the reference crystal's result", "program": "VASP 6.6.1, with our DFT code and pydefect 0.10.1 for a charged supercell's images", "known_error": "In our tests on 16 lines of oxides with a gap, 11 shifts were 0.4 to 1.5 eV above the measured ones, by 1.1 on average, and the others, which were Ti's and those of the narrow-gap Bi₂O₂Se, were up to 0.8 below them."}, "notes": ["The hole leaves the supercell charged. The screening part includes a correction of +0.62 eV for its periodic images, with the electrons' permittivity of 3.5 to 3.6 that our DFT code gives in r²SCAN.", "Where Al is bonded to oxygen or fluorine, as here, its line is less sure than usual. In our tests on oxides, a second code's shifts differed from VASP's by 0.3 to 0.5 eV.", "Counted from the valence band's top, as the known error's measurements of such crystals are too, a shift tells as much of that top as of the atom's charge. Counted from the Fermi level, as most spectra are, the line would lie higher by up to that top's real distance from the conduction band. The top is r²SCAN's, whose error differs between kinds of state, so a small shift between two crystals with unlike tops may be the functional's.", "A positive shift is a higher binding energy than the reference's. The initial-state part is from the level's depth in the ground state, and the screening part is positive where the hole is screened less well than in the reference. Satellites, vibrations and surfaces are left out.", "The level's depth is from the crystal's own cell, and the screening part from two runs of the supercell with the same settings, with the hole and without. There the hole's atom is a species of its own, and the others may have softer PAW files.", "The reference was calculated at its measured structure.", "The remaining notes are on the crystal's structure and ground state.", "The gap in r²SCAN is typically 20 to 30% too narrow, by our tests."], "values": {"binding_energy_from_the_valence_band_top_eV": 72.19, "binding_energy_shift_eV": -0.51, "initial_state_part_eV": -2.83, "screening_part_eV": 2.31, "counted_from": "the valence band's top", "reference_counted_from": "the Fermi level"}, "structure": {"cell": {"a": 6.001, "b": 6.244, "c": 6.498, "alpha": 71.31, "beta": 62.51, "gamma": 76.06}, "sites": [["Ga", "2i", 0.0764, 0.3186, 0.1892], ["Ga", "2i", 0.1054, 0.1787, 0.7049], ["Ga", "2i", 0.401, 0.8149, 0.2957], ["Al", "2i", 0.4206, 0.6808, 0.8207], ["O", "2i", 0.0618, 0.6551, 0.0613], ["O", "2i", 0.1294, 0.9929, 0.248], ["O", "2i", 0.2335, 0.3286, 0.3884], ["O", "2i", 0.2851, 0.6709, 0.6145], ["O", "2i", 0.3706, 0.998, 0.7633], ["O", "2i", 0.4497, 0.352, 0.9365]], "relaxed_in": "r²SCAN", "starting_structure": "an ordered model of a disordered alloy, made by putting other elements into a structure from the Materials Project or the Crystallography Open Database and relaxing it with the learned potential PET-OMat"}, "ground_state": {"method": "r²SCAN", "program": "our DFT code", "energy_above_hull_meV_per_atom": 3, "magnetic_order": "none"}, "run_times": {"this_property": ["Our DFT code, r²SCAN DFPT permittivity and Born charges with their ground state (20 atoms, 48 k-points, further k-points of its own for the field's response): 1.7 min on 4 vCPUs (Intel Xeon Platinum 8259CL).", "pydefect, image-charge correction: 2 s on 4 vCPUs (Intel Xeon).", "Its runs, timed or not, include those on its reference."]}}